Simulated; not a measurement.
{"material": "amorphous SiO₂/largely crystalline HfO₂ with an oxide layer of 75% Li and 25% Ca", "family": "dipole layers between amorphous silica and largely crystalline hafnia", "design": {"dopant": "Li", "codopant": "Ca", "share": 25}, "added_cations_1e14_per_cm2": {"Ca": 1.81, "Li": 5.44}, "method": "Learned potentials made this structure. NEP89 quenched the two films, and PET-MAD relaxed them, and then, with every mass set to 25 u, melted the middle of the stack at 5000 K, held it at 3200 K for 4.5 ps, cooled it to 1400 K in 9 ps and then to 100 K, and relaxed it. r²SCAN at 500 eV (PAW, Γ point, dipole correction) then relaxed it for up to 12 steps, towards 0.12 eV/Å. Atoms tagged 0 stayed where the potentials put them, and those tagged 2 moved as one body. The undoped stacks' and crystalline oxides' values were calculated beforehand in the DFT code, with the same PAW files. A threshold shift is the vacuum step of a blank, which is the same stack with a layer of HfO₂, less this stack's.", "check_against_measurements": "This method missed its check: for six elements, differences between mean shifts were 0.32 V off, where 0.25 was allowed and predicting no change gives 0.44. That supports a large change's direction, and not its size. The other quantities are unchecked. No measured shift was compared for Ca. No measured shift was compared for Li.", "limits": "There is no silicon channel, gate metal or fixed charge, and the layer was put at the interface by hand. The potentials have no explicit long-range electrostatics. PET-MAD's energies favour large dipoles more than r²SCAN's do, so it probably exaggerates differences between layers. The slab's free faces can set its gap. The melt's height is fixed by an assumed volume for each oxide, which the added thickness mostly repeats.", "note": "This is one small glass. Its step scatters from glass to glass by 0.6 to 1.2 V, depending on the layer, so only the mean of many is a prediction. A state's shares are as the DFT code divides it among the atoms, and another division would give other shares.", "zero_of_the_shifts": "The blank only adds HfO₂ to HfO₂, which should shift nothing, yet its vacuum step lies 0.26 ± 0.05 V from that of the stack with no layer, for an unknown cause. So the zero of these shifts is unsure by about that much, and those from the blank were mostly more negative than the measured ones.", "threshold_shift_of_all_cells_V": {"mean": -0.872, "standard_error": 0.086, "cells": 127, "mean_from_the_stack_with_no_layer": -0.613}, "r2SCAN": {"vacuum_step_hafnia_less_silica_eV": 0.31, "slab_gap_eV": 3.697, "highest_filled_state_shares": {"O": 0.96, "Si": 0.0, "Hf": 0.04, "Ca": 0.0, "Li": 0.0}, "lowest_empty_state_shares": {"O": 0.66, "Si": 0.21, "Hf": 0.03, "Ca": 0.01, "Li": 0.09}, "threshold_shift_V": -1.226, "largest_force_left_eV_per_angstrom": 0.066, "dopants": {"Ca": {"effective_coordination_number": 5.18, "oxygen_bond_angstrom": 2.383, "share_of_its_oxygens_on_Si": 0.64, "share_of_its_oxygens_on_Hf": 0.73}, "Li": {"effective_coordination_number": 2.74, "oxygen_bond_angstrom": 1.902, "share_of_its_oxygens_on_Si": 0.92, "share_of_its_oxygens_on_Hf": 0.25}}, "Si_O_Si_bridges": 40, "oxygens_on_one_Si": 16, "O_O_bonds": 0}, "structure_from_the_learned_potentials": {"cell_angstrom": [10.5, 10.5, 28.0], "elements": "O O O O O O O O O O Si O O Si O Si O Si Si Si O O Si O Si Si O O O O O O O O O Si Si Si Si O O O O Si Si Si Si O O O O O O Si O Si Si Si O Si Si O O O Si O O O O O O O O O Hf O O Hf O O O O Hf Hf O Hf Hf O O O O O O O Hf Hf Hf O O O Hf O O O O Hf O O O O O Hf Hf O O O O Hf O O O Hf Hf O O Hf Hf O O O Hf O Hf O O Hf Hf O Hf O Hf O O O Ca O O Li Li Li Li O O O Li Ca Li", "tags": "1111110101100110011011001100011111101000000011001010110101000101010000002122121222221111211211111221122111122212122222112121221122222111112122111111111111111", "positions_angstrom": [[8.195, 7.59, 14.719], [3.86, 5.034, 12.293], [9.402, 10.044, 10.822], [1.334, 0.564, 10.143], [8.38, 3.278, 12.332], [1.093, 0.313, 17.324], [4.453, 9.65, 6.838], [9.645, 1.003, 13.016], [8.537, 1.467, 6.389], [9.008, 5.83, 11.601], [2.77, 4.723, 11.13], [7.376, 3.233, 5.076], [0.946, 4.693, 7.078], [3.343, 9.501, 13.46], [5.69, 0.072, 10.641], [6.876, 3.673, 9.0], [5.668, 2.308, 6.601], [5.874, 0.053, 12.279], [1.446, 2.24, 10.415], [7.638, 4.477, 6.117], [7.378, 4.643, 10.137], [6.972, 2.112, 9.501], [7.037, 1.801, 5.861], [3.736, 7.984, 8.897], [2.574, 0.855, 17.543], [10.403, 10.314, 9.609], [4.227, 7.091, 6.49], [0.634, 2.072, 6.669], [2.06, 8.692, 6.971], [9.762, 8.919, 13.14], [3.545, 10.085, 17.153], [3.443, 5.446, 9.759], [5.488, 1.442, 12.983], [0.082, 2.609, 11.196], [1.368, 5.401, 11.389], [10.15, 5.696, 7.102], [9.752, 8.052, 14.565], [1.544, 3.213, 7.407], [5.978, 0.838, 9.248], [6.539, 0.26, 5.484], [0.088, 8.867, 8.804], [5.784, 6.479, 8.466], [7.687, 3.846, 7.615], [4.573, 2.698, 7.727], [5.203, 5.907, 12.384], [4.528, 6.634, 9.544], [0.469, 8.68, 7.222], [9.09, 5.178, 5.976], [0.188, 6.768, 14.245], [5.279, 3.87, 8.642], [5.268, 6.825, 10.994], [10.352, 9.984, 6.446], [2.681, 3.037, 11.128], [9.025, 10.117, 12.4], [9.738, 0.863, 8.576], [9.85, 2.59, 12.652], [5.798, 6.813, 6.859], [7.909, 4.717, 11.686], [4.536, 1.378, 8.683], [9.944, 0.983, 6.976], [3.575, 8.362, 7.308], [2.949, 8.391, 14.617], [6.461, 5.6, 6.03], [2.814, 2.058, 16.42], [6.073, 9.755, 6.701], [7.423, 10.124, 12.556], [9.519, 5.755, 8.595], [6.605, 8.215, 6.549], [3.15, 3.108, 7.066], [6.627, 10.364, 8.116], [1.504, 2.949, 8.995], [10.481, 7.232, 6.704], [4.674, 1.372, 21.106], [0.099, 3.236, 13.884], [1.172, 8.093, 22.496], [1.169, 9.346, 20.913], [6.597, 5.687, 19.34], [6.42, 5.508, 21.396], [9.838, 6.317, 17.084], [1.174, 6.621, 21.108], [6.42, 4.133, 22.866], [8.168, 9.348, 20.913], [9.921, 5.51, 21.396], [4.673, 2.841, 22.498], [6.504, 4.894, 12.489], [9.591, 10.145, 17.437], [4.668, 1.724, 14.938], [1.449, 4.64, 16.871], [8.171, 6.624, 21.106], [10.201, 9.122, 15.692], [6.655, 2.425, 15.018], [1.174, 4.095, 20.916], [5.447, 8.907, 15.813], [4.586, 3.944, 17.94], [3.329, 4.171, 16.432], [1.04, 5.989, 18.281], [4.844, 6.085, 18.508], [2.923, 1.693, 22.924], [2.921, 4.134, 22.874], [2.935, 5.713, 19.202], [8.885, 3.06, 19.135], [9.917, 1.695, 22.923], [2.923, 6.945, 22.924], [5.355, 1.397, 16.99], [6.783, 6.428, 16.98], [6.376, 7.306, 15.265], [9.797, 5.274, 19.308], [6.421, 9.385, 22.871], [8.172, 1.376, 21.098], [4.672, 6.623, 21.104], [4.016, 6.147, 16.51], [9.919, 0.259, 21.397], [5.05, 2.254, 19.054], [6.42, 6.942, 22.923], [9.921, 6.944, 22.922], [4.677, 9.348, 20.911], [4.668, 4.096, 20.915], [2.921, 0.259, 21.396], [4.101, 3.551, 14.745], [4.767, 8.056, 18.202], [1.17, 1.371, 21.113], [7.594, 1.95, 16.637], [4.673, 8.092, 22.496], [8.845, 8.472, 18.369], [2.922, 9.386, 22.865], [8.171, 2.843, 22.492], [5.665, 9.894, 17.664], [7.006, 2.69, 18.687], [8.171, 4.1, 20.91], [6.426, 1.692, 22.921], [8.171, 8.093, 22.497], [9.92, 4.136, 22.867], [6.424, 0.256, 21.395], [9.552, 1.189, 18.941], [5.279, 6.71, 13.741], [3.302, 8.13, 16.563], [8.337, 6.618, 18.319], [2.365, 9.124, 12.26], [1.171, 2.844, 22.5], [5.986, 0.416, 19.322], [2.922, 5.506, 21.401], [9.916, 9.386, 22.868], [7.517, 10.397, 17.102], [4.9, 9.421, 12.899], [10.051, 4.754, 15.563], [3.161, 0.463, 14.192], [1.704, 7.667, 17.545], [1.702, 7.605, 13.318], [2.72, 9.504, 10.554], [0.059, 5.826, 12.622], [10.465, 5.441, 10.164], [3.156, 1.36, 18.978], [9.328, 1.191, 16.037], [8.848, 3.546, 17.221], [6.655, 2.923, 13.258], [0.757, 0.946, 14.984], [8.251, 6.395, 9.663]]}, "structure_after_r2SCAN": {"cell_angstrom": [10.5, 10.5, 28.0], "elements": "O O O O O O O O O O Si O O Si O Si O Si Si Si O O Si O Si Si O O O O O O O O O Si Si Si Si O O O O Si Si Si Si O O O O O O Si O Si Si Si O Si Si O O O Si O O O O O O O O O Hf O O Hf O O O O Hf Hf O Hf Hf O O O O O O O Hf Hf Hf O O O Hf O O O O Hf O O O O O Hf Hf O O O O Hf O O O Hf Hf O O Hf Hf O O O Hf O Hf O O Hf Hf O Hf O Hf O O O Ca O O Li Li Li Li O O O Li Ca Li", "tags": "1111110101100110011011001100011111101000000011001010110101000101010000002122121222221111211211111221122111122212122222112121221122222111112122111111111111111", "positions_angstrom": [[8.189, 7.608, 14.736], [3.953, 4.987, 12.243], [9.442, 10.075, 10.834], [1.366, 0.565, 10.106], [8.414, 3.309, 12.29], [1.193, 0.445, 17.28], [4.453, 9.65, 6.838], [9.665, 1.045, 13.029], [8.537, 1.467, 6.389], [9.078, 5.847, 11.546], [2.826, 4.692, 11.116], [7.376, 3.233, 5.076], [0.946, 4.693, 7.078], [3.375, 9.654, 13.512], [5.69, 0.101, 10.651], [6.876, 3.673, 9.0], [5.668, 2.308, 6.601], [5.903, 0.126, 12.294], [1.479, 2.236, 10.412], [7.638, 4.477, 6.117], [7.385, 4.651, 10.129], [6.978, 2.11, 9.483], [7.037, 1.801, 5.861], [3.736, 7.984, 8.897], [2.668, 1.005, 17.532], [10.423, 10.322, 9.608], [4.227, 7.091, 6.49], [0.634, 2.072, 6.669], [2.06, 8.692, 6.971], [9.747, 8.939, 13.139], [3.657, 10.242, 17.146], [3.458, 5.445, 9.74], [5.563, 1.529, 12.991], [0.126, 2.594, 11.201], [1.413, 5.339, 11.382], [10.15, 5.696, 7.102], [9.735, 8.109, 14.591], [1.544, 3.213, 7.407], [5.978, 0.838, 9.248], [6.539, 0.26, 5.484], [0.088, 8.867, 8.804], [5.784, 6.479, 8.466], [7.687, 3.846, 7.615], [4.573, 2.698, 7.727], [5.235, 5.944, 12.382], [4.532, 6.643, 9.545], [0.469, 8.68, 7.222], [9.09, 5.178, 5.976], [0.206, 6.847, 14.253], [5.279, 3.87, 8.642], [5.268, 6.859, 10.987], [10.352, 9.984, 6.446], [2.747, 3.002, 11.094], [9.047, 10.161, 12.41], [9.738, 0.863, 8.576], [9.877, 2.625, 12.647], [5.798, 6.813, 6.859], [7.956, 4.755, 11.663], [4.536, 1.378, 8.683], [9.944, 0.983, 6.976], [3.575, 8.362, 7.308], [2.98, 8.553, 14.669], [6.461, 5.6, 6.03], [2.93, 2.224, 16.432], [6.073, 9.755, 6.701], [7.446, 10.173, 12.534], [9.519, 5.755, 8.595], [6.605, 8.215, 6.549], [3.15, 3.108, 7.066], [6.627, 10.364, 8.116], [1.504, 2.949, 8.995], [10.481, 7.232, 6.704], [4.793, 1.554, 21.103], [0.125, 3.314, 13.856], [1.291, 8.275, 22.493], [1.288, 9.528, 20.91], [6.715, 5.843, 19.343], [6.539, 5.69, 21.392], [9.94, 6.451, 17.063], [1.293, 6.803, 21.105], [6.539, 4.315, 22.863], [8.287, 9.53, 20.91], [10.04, 5.692, 21.393], [4.792, 3.023, 22.494], [6.583, 4.99, 12.496], [9.657, 10.294, 17.429], [4.752, 1.881, 14.969], [1.567, 4.805, 16.881], [8.29, 6.806, 21.102], [10.189, 9.222, 15.674], [6.74, 2.593, 15.018], [1.293, 4.277, 20.913], [5.558, 9.02, 15.816], [4.69, 4.104, 17.933], [3.439, 4.348, 16.433], [1.141, 6.138, 18.304], [4.977, 6.229, 18.503], [3.042, 1.875, 22.92], [3.04, 4.316, 22.871], [3.048, 5.883, 19.183], [8.97, 3.208, 19.154], [10.036, 1.877, 22.92], [3.042, 7.127, 22.92], [5.46, 1.545, 16.99], [6.834, 6.508, 16.984], [6.352, 7.36, 15.278], [9.901, 5.438, 19.3], [6.54, 9.567, 22.868], [8.291, 1.558, 21.094], [4.79, 6.805, 21.101], [4.143, 6.326, 16.473], [10.038, 0.441, 21.393], [5.139, 2.405, 19.059], [6.539, 7.124, 22.92], [10.04, 7.126, 22.919], [4.796, 9.53, 20.908], [4.787, 4.278, 20.912], [3.04, 0.441, 21.393], [4.202, 3.708, 14.748], [4.858, 8.206, 18.214], [1.289, 1.553, 21.11], [7.677, 2.11, 16.642], [4.792, 8.274, 22.492], [8.872, 8.604, 18.325], [3.041, 9.568, 22.862], [8.29, 3.025, 22.489], [5.773, 10.029, 17.673], [7.094, 2.842, 18.697], [8.29, 4.282, 20.907], [6.545, 1.874, 22.917], [8.289, 8.275, 22.494], [10.039, 4.318, 22.864], [6.543, 0.438, 21.392], [9.651, 1.337, 18.924], [5.26, 6.777, 13.718], [3.369, 8.285, 16.617], [8.43, 6.738, 18.285], [2.352, 9.316, 12.332], [1.29, 3.026, 22.497], [6.08, 0.572, 19.313], [3.041, 5.688, 21.397], [10.035, 9.568, 22.865], [7.612, 10.572, 17.094], [4.913, 9.516, 12.922], [10.168, 4.841, 15.595], [3.233, 0.625, 14.219], [1.774, 7.841, 17.584], [1.662, 7.839, 13.422], [2.785, 9.646, 10.635], [0.134, 5.856, 12.634], [10.512, 5.48, 10.166], [3.242, 1.504, 18.974], [9.421, 1.353, 16.041], [8.94, 3.694, 17.243], [6.7, 3.012, 13.247], [0.826, 1.069, 14.99], [8.29, 6.433, 9.688]]}, "run_times": ["melt and quench of 2 cells with the learned potential PET-MAD, 64 runs (157 atoms): 1,968 to 5,883 s each on 4 vCPUs (AMD EPYC, Intel Xeon).", "r²SCAN relaxation, 127 runs (157 atoms): 94 to 970 s each on 16 vCPUs (AMD EPYC, Intel Xeon).", "HSE06 single point, 4 runs (157 atoms): 369 to 795 s each on 16 vCPUs (AMD EPYC, Intel Xeon)."]}